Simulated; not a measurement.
{"material": "amorphous Nb₀.₉Ta₀.₁O₂.₅ on GaN", "family": "amorphous insulators on GaN and silicon carbide", "design": {"channel": "GaN", "host": "Nb", "guest": "Ta", "share": 0.1, "nitrogen": 0}, "what": "one periodic stack of amorphous Nb₀.₉Ta₀.₁O₂.₅ and GaN(0001), with two interfaces", "formula": "Ga120Nb27Ta3H18N120O84", "method": "Quenched from the melt with the learned potential PET-MAD, and partly relaxed in r²SCAN with the channel's inner planes held. The barriers use this stack's line-up, HSE06 edges for the channel, and dielectric-dependent PBE0 edges for the vibrating glass. The channel is two mirrored halves, whose backs are capped with hydrogen and face each other across a gap.", "check_against_measurements": {"summary": "Barriers for holes were compared with 18 photoemission values from three groups, mostly of simple oxides on GaN. A change of insulator within one group's values was 0.63 eV off, against 1.03 eV for predicting no change, but among the metal oxides alone it was hardly better than predicting no change. Barriers for electrons failed the same check (1.6 eV off, no better than no change), and oxynitrides, the interface's own dipole and the other properties are unchecked.", "properties": {"barrier for holes": {"bar": "missed, with an error in a change of 0.63 eV, where 0.5 was allowed and predicting no change gives 1.03", "least_change_taken_as_resolved": "0.65 eV"}}, "failed": {"barrier for electrons": "an error in a change of 1.63 eV, against a bar of 0.50 and 1.60 for predicting no change"}}, "known_limit": "Against 12 measured cases on GaN and SiC, ten of this method's conduction edges were within about 0.8 eV, as often high as low. MgO's was about 3 eV too low, and that of an oxide of Al and Ti 1.5 eV too high. So a change in the barrier for electrons between insulators was no better than predicting none.", "caveats": ["By our own rule, a cell is partly crystallised if its cations' strongest Bragg peak is over half a perfect crystal's. Glassy ones have 0.15 to 0.4 of it, and some lie between.", "The hybrid's gaps of these glasses can miss those of real films by about 2 eV either way. Silica's is 9.9 eV against a measured 8.9 (Afanas'ev and Stesmans, 2000), and MgO's barriers on GaN are 2.3 eV for holes and 0.1 for electrons, against a measured 1.2 and 2.8 (Supardan and colleagues, 2019)."], "quench_ps": 13.8, "partly_crystallised": false, "strongest_bragg_peak_of_the_cations": 0.255, "barriers_ev": {"electrons": 1.401, "holes": 0.787}, "r2scan_gap_at_one_k_point_ev": 1.955, "largest_force_left_ev_angstrom": 0.059, "structure_from_learned_potential": {"lattice_angstrom": [[9.567, 5.524, 0.0], [-9.567, 5.524, 0.0], [0.0, 0.0, 49.117]], "sites_fractional": [["Ga", 0.9966, 0.4957, 0.5689], ["Ga", 0.162, 0.831, 0.5712], ["Ga", 0.9982, 0.996, 0.573], ["Ga", 0.169, 0.3343, 0.5713], ["Ga", 0.3358, 0.6698, 0.57], ["Ga", 0.3336, 0.1676, 0.5714], ["Ga", 0.5042, 0.5032, 0.5713], ["Ga", 0.6706, 0.8364, 0.5715], ["Ga", 0.5049, 0.0054, 0.5718], ["Ga", 0.6691, 0.3369, 0.5716], ["Ga", 0.8328, 0.6696, 0.5696], ["Ga", 0.8358, 0.1668, 0.5709], ["N", 0.1657, 0.6663, 0.5577], ["N", 0.332, 0.998, 0.5593], ["N", 0.1654, 0.1643, 0.5594], ["N", 0.3364, 0.5022, 0.5586], ["N", 0.503, 0.8379, 0.5588], ["N", 0.5, 0.3337, 0.5582], ["N", 0.6662, 0.6697, 0.5573], ["N", 0.8372, 0.0012, 0.5577], ["N", 0.6711, 0.1715, 0.5581], ["N", 0.8326, 0.5011, 0.5576], ["N", 0.0007, 0.8349, 0.5576], ["N", 0.0029, 0.3324, 0.5577], ["Ga", 0.1666, 0.667, 0.5181], ["Ga", 0.3332, 0.9996, 0.5189], ["Ga", 0.1659, 0.1656, 0.519], ["Ga", 0.334, 0.5001, 0.5186], ["Ga", 0.5011, 0.8345, 0.5187], ["Ga", 0.5002, 0.3335, 0.5186], ["Ga", 0.6663, 0.6673, 0.5181], ["Ga", 0.8343, 1.0, 0.5185], ["Ga", 0.6676, 0.1676, 0.5185], ["Ga", 0.8327, 0.4998, 0.518], ["Ga", 0.0003, 0.8342, 0.5182], ["Ga", 0.0003, 0.3325, 0.5181], ["N", 0.0, 0.5, 0.5053], ["N", 0.1667, 0.8333, 0.5053], ["N", 0.0, 0.0, 0.5053], ["N", 0.1667, 0.3333, 0.5053], ["N", 0.3333, 0.6667, 0.5053], ["N", 0.3333, 0.1667, 0.5053], ["N", 0.5, 0.5, 0.5053], ["N", 0.6667, 0.8333, 0.5053], ["N", 0.5, 0.0, 0.5053], ["N", 0.6667, 0.3333, 0.5053], ["N", 0.8333, 0.6667, 0.5053], ["N", 0.8333, 0.1667, 0.5053], ["Ga", 0.0, 0.5, 0.4655], ["Ga", 0.1667, 0.8333, 0.4655], ["Ga", 0.0, 0.0, 0.4655], ["Ga", 0.1667, 0.3333, 0.4655], ["Ga", 0.3333, 0.6667, 0.4655], ["Ga", 0.3333, 0.1667, 0.4655], ["Ga", 0.5, 0.5, 0.4655], ["Ga", 0.6667, 0.8333, 0.4655], ["Ga", 0.5, 0.0, 0.4655], ["Ga", 0.6667, 0.3333, 0.4655], ["Ga", 0.8333, 0.6667, 0.4655], ["Ga", 0.8333, 0.1667, 0.4655], ["N", 0.1667, 0.6667, 0.4525], ["N", 0.3333, 1.0, 0.4525], ["N", 0.1667, 0.1667, 0.4525], ["N", 0.3333, 0.5, 0.4525], ["N", 0.5, 0.8333, 0.4525], ["N", 0.5, 0.3333, 0.4525], ["N", 0.6667, 0.6667, 0.4525], ["N", 0.8333, 1.0, 0.4525], ["N", 0.6667, 0.1667, 0.4525], ["N", 0.8333, 0.5, 0.4525], ["N", 0.0, 0.8333, 0.4525], ["N", 1.0, 0.3333, 0.4525], ["Ga", 0.1667, 0.6667, 0.4126], ["Ga", 0.3333, 1.0, 0.4126], ["Ga", 0.1667, 0.1667, 0.4126], ["Ga", 0.3333, 0.5, 0.4126], ["Ga", 0.5, 0.8333, 0.4126], ["Ga", 0.5, 0.3333, 0.4126], ["Ga", 0.6667, 0.6667, 0.4126], ["Ga", 0.8333, 1.0, 0.4126], ["Ga", 0.6667, 0.1667, 0.4126], ["Ga", 0.8333, 0.5, 0.4126], ["Ga", 0.0, 0.8333, 0.4126], ["Ga", 1.0, 0.3333, 0.4126], ["N", 0.0, 0.5, 0.3996], ["N", 0.1667, 0.8333, 0.3996], ["N", 0.0, 0.0, 0.3996], ["N", 0.1667, 0.3333, 0.3996], ["N", 0.3333, 0.6667, 0.3996], ["N", 0.3333, 0.1667, 0.3996], ["N", 0.5, 0.5, 0.3996], ["N", 0.6667, 0.8333, 0.3996], ["N", 0.5, 0.0, 0.3996], ["N", 0.6667, 0.3333, 0.3996], ["N", 0.8333, 0.6667, 0.3996], ["N", 0.8333, 0.1667, 0.3996], ["Ga", 0.0, 0.5, 0.3597], ["Ga", 0.1667, 0.8333, 0.3597], ["Ga", 0.0, 0.0, 0.3597], ["Ga", 0.1667, 0.3333, 0.3597], ["Ga", 0.3333, 0.6667, 0.3597], ["Ga", 0.3333, 0.1667, 0.3597], ["Ga", 0.5, 0.5, 0.3597], ["Ga", 0.6667, 0.8333, 0.3597], ["Ga", 0.5, 0.0, 0.3597], ["Ga", 0.6667, 0.3333, 0.3597], ["Ga", 0.8333, 0.6667, 0.3597], ["Ga", 0.8333, 0.1667, 0.3597], ["N", 0.1667, 0.6667, 0.3467], ["N", 0.3333, 1.0, 0.3467], ["N", 0.1667, 0.1667, 0.3467], ["N", 0.3333, 0.5, 0.3467], ["N", 0.5, 0.8333, 0.3467], ["N", 0.5, 0.3333, 0.3467], ["N", 0.6667, 0.6667, 0.3467], ["N", 0.8333, 1.0, 0.3467], ["N", 0.6667, 0.1667, 0.3467], ["N", 0.8333, 0.5, 0.3467], ["N", 0.0, 0.8333, 0.3467], ["N", 1.0, 0.3333, 0.3467], ["H", 0.3333, 1.0, 0.3259], ["H", 0.1667, 0.1667, 0.3259], ["H", 0.3333, 0.5, 0.3259], ["H", 0.5, 0.8333, 0.3259], ["H", 0.6667, 0.6667, 0.3259], ["H", 0.6667, 0.1667, 0.3259], ["H", 0.8333, 0.5, 0.3259], ["H", 0.0, 0.8333, 0.3259], ["H", 1.0, 0.3333, 0.3259], ["Ga", 0.9974, 0.4908, 0.0021], ["Ga", 0.16, 0.8259, 0.997], ["Ga", 0.999, 0.0004, 0.999], ["Ga", 0.1641, 0.3298, 0.0022], ["Ga", 0.3321, 0.6651, 0.0073], ["Ga", 0.3347, 0.1666, 0.0001], ["Ga", 0.501, 0.4995, 0.0005], ["Ga", 0.6658, 0.8329, 0.001], ["Ga", 0.4993, 0.0033, 0.9995], ["Ga", 0.6679, 0.3341, 0.0017], ["Ga", 0.8357, 0.6651, 0.9974], ["Ga", 0.8313, 0.1635, 0.0006], ["N", 0.1635, 0.663, 0.013], ["N", 0.3274, 0.9937, 0.0114], ["N", 0.167, 0.163, 0.0133], ["N", 0.3335, 0.4992, 0.0142], ["N", 0.4977, 0.835, 0.0134], ["N", 0.5004, 0.3337, 0.0139], ["N", 0.6692, 0.6666, 0.0118], ["N", 0.8324, 0.9976, 0.0133], ["N", 0.6654, 0.1655, 0.0138], ["N", 0.8351, 0.5013, 0.0132], ["N", 0.9989, 0.8326, 0.0116], ["N", 0.9978, 0.3248, 0.0151], ["Ga", 0.1647, 0.6669, 0.0535], ["Ga", 0.3321, 0.9988, 0.052], ["Ga", 0.1665, 0.1651, 0.0529], ["Ga", 0.3336, 0.4984, 0.0541], ["Ga", 0.5015, 0.8357, 0.0537], ["Ga", 0.4999, 0.333, 0.0532], ["Ga", 0.668, 0.6667, 0.0523], ["Ga", 0.8343, 0.0005, 0.0528], ["Ga", 0.6669, 0.1667, 0.0531], ["Ga", 0.8332, 0.5008, 0.0529], ["Ga", 0.9997, 0.8333, 0.0518], ["Ga", 0.9994, 0.3316, 0.0539], ["N", 0.0, 0.5, 0.0659], ["N", 0.1667, 0.8333, 0.0659], ["N", 0.0, 0.0, 0.0659], ["N", 0.1667, 0.3333, 0.0659], ["N", 0.3333, 0.6667, 0.0659], ["N", 0.3333, 0.1667, 0.0659], ["N", 0.5, 0.5, 0.0659], ["N", 0.6667, 0.8333, 0.0659], ["N", 0.5, 0.0, 0.0659], ["N", 0.6667, 0.3333, 0.0659], ["N", 0.8333, 0.6667, 0.0659], ["N", 0.8333, 0.1667, 0.0659], ["Ga", 0.0, 0.5, 0.1058], ["Ga", 0.1667, 0.8333, 0.1058], ["Ga", 0.0, 0.0, 0.1058], ["Ga", 0.1667, 0.3333, 0.1058], ["Ga", 0.3333, 0.6667, 0.1058], ["Ga", 0.3333, 0.1667, 0.1058], ["Ga", 0.5, 0.5, 0.1058], ["Ga", 0.6667, 0.8333, 0.1058], ["Ga", 0.5, 0.0, 0.1058], ["Ga", 0.6667, 0.3333, 0.1058], ["Ga", 0.8333, 0.6667, 0.1058], ["Ga", 0.8333, 0.1667, 0.1058], ["N", 0.1667, 0.6667, 0.1188], ["N", 0.3333, 1.0, 0.1188], ["N", 0.1667, 0.1667, 0.1188], ["N", 0.3333, 0.5, 0.1188], ["N", 0.5, 0.8333, 0.1188], ["N", 0.5, 0.3333, 0.1188], ["N", 0.6667, 0.6667, 0.1188], ["N", 0.8333, 1.0, 0.1188], ["N", 0.6667, 0.1667, 0.1188], ["N", 0.8333, 0.5, 0.1188], ["N", 0.0, 0.8333, 0.1188], ["N", 1.0, 0.3333, 0.1188], ["Ga", 0.1667, 0.6667, 0.1586], ["Ga", 0.3333, 1.0, 0.1586], ["Ga", 0.1667, 0.1667, 0.1586], ["Ga", 0.3333, 0.5, 0.1586], ["Ga", 0.5, 0.8333, 0.1586], ["Ga", 0.5, 0.3333, 0.1586], ["Ga", 0.6667, 0.6667, 0.1586], ["Ga", 0.8333, 1.0, 0.1586], ["Ga", 0.6667, 0.1667, 0.1586], ["Ga", 0.8333, 0.5, 0.1586], ["Ga", 0.0, 0.8333, 0.1586], ["Ga", 1.0, 0.3333, 0.1586], ["N", 0.0, 0.5, 0.1717], ["N", 0.1667, 0.8333, 0.1717], ["N", 0.0, 0.0, 0.1717], ["N", 0.1667, 0.3333, 0.1717], ["N", 0.3333, 0.6667, 0.1717], ["N", 0.3333, 0.1667, 0.1717], ["N", 0.5, 0.5, 0.1717], ["N", 0.6667, 0.8333, 0.1717], ["N", 0.5, 0.0, 0.1717], ["N", 0.6667, 0.3333, 0.1717], ["N", 0.8333, 0.6667, 0.1717], ["N", 0.8333, 0.1667, 0.1717], ["Ga", 0.0, 0.5, 0.2115], ["Ga", 0.1667, 0.8333, 0.2115], ["Ga", 0.0, 0.0, 0.2115], ["Ga", 0.1667, 0.3333, 0.2115], ["Ga", 0.3333, 0.6667, 0.2115], ["Ga", 0.3333, 0.1667, 0.2115], ["Ga", 0.5, 0.5, 0.2115], ["Ga", 0.6667, 0.8333, 0.2115], ["Ga", 0.5, 0.0, 0.2115], ["Ga", 0.6667, 0.3333, 0.2115], ["Ga", 0.8333, 0.6667, 0.2115], ["Ga", 0.8333, 0.1667, 0.2115], ["N", 0.1667, 0.6667, 0.2245], ["N", 0.3333, 1.0, 0.2245], ["N", 0.1667, 0.1667, 0.2245], ["N", 0.3333, 0.5, 0.2245], ["N", 0.5, 0.8333, 0.2245], ["N", 0.5, 0.3333, 0.2245], ["N", 0.6667, 0.6667, 0.2245], ["N", 0.8333, 1.0, 0.2245], ["N", 0.6667, 0.1667, 0.2245], ["N", 0.8333, 0.5, 0.2245], ["N", 0.0, 0.8333, 0.2245], ["N", 1.0, 0.3333, 0.2245], ["H", 0.3333, 1.0, 0.2453], ["H", 0.1667, 0.1667, 0.2453], ["H", 0.3333, 0.5, 0.2453], ["H", 0.5, 0.8333, 0.2453], ["H", 0.6667, 0.6667, 0.2453], ["H", 0.6667, 0.1667, 0.2453], ["H", 0.8333, 0.5, 0.2453], ["H", 0.0, 0.8333, 0.2453], ["H", 1.0, 0.3333, 0.2453], ["O", 0.3854, 0.0545, 0.9141], ["Ta", 0.3893, 0.9066, 0.7574], ["Nb", 0.1466, 0.6372, 0.623], ["O", 0.8823, 0.4679, 0.8561], ["Nb", 0.1663, 0.3281, 0.6454], ["O", 0.2751, 0.8346, 0.6982], ["O", 0.8036, 0.9872, 0.9201], ["O", 0.1938, 0.3405, 0.6084], ["O", 0.5564, 0.5941, 0.7519], ["O", 0.9933, 0.5892, 0.8063], ["O", 0.6386, 0.8576, 0.9649], ["O", 0.9812, 0.9628, 0.6109], ["O", 0.2247, 0.427, 0.7558], ["O", 0.8411, 0.6274, 0.8994], ["O", 0.4598, 0.5775, 0.6994], ["O", 0.4526, 0.7638, 0.6692], ["O", 0.9974, 0.4868, 0.6068], ["O", 0.6493, 0.497, 0.7107], ["Nb", 0.0292, 0.464, 0.8323], ["O", 0.2554, 0.1142, 0.7656], ["O", 0.9963, 0.4319, 0.9675], ["O", 0.0064, 0.1609, 0.651], ["O", 0.3165, 0.3416, 0.6633], ["Nb", 0.8995, 0.3312, 0.9373], ["Nb", 0.4937, 0.1784, 0.629], ["O", 0.0052, 0.8817, 0.7891], ["O", 0.5844, 0.565, 0.8741], ["Nb", 0.6411, 0.7839, 0.6745], ["Nb", 0.7694, 0.5388, 0.868], ["O", 0.6634, 0.3533, 0.6097], ["O", 0.1944, 0.8567, 0.7561], ["Nb", 0.7411, 0.592, 0.7458], ["O", 0.8265, 0.6678, 0.6067], ["O", 0.5719, 0.0618, 0.7666], ["O", 0.6918, 0.1912, 0.9226], ["O", 0.0142, 0.0808, 0.7521], ["Nb", 0.7122, 0.2644, 0.7674], ["O", 0.3609, 0.8795, 0.7972], ["Nb", 0.9993, 0.0234, 0.9235], ["O", 0.8512, 0.156, 0.6077], ["Nb", 0.6797, 0.5249, 0.6312], ["O", 0.9918, 0.0137, 0.9617], ["O", 0.4079, 0.751, 0.7477], ["O", 0.6683, 0.3303, 0.9641], ["Nb", 0.2705, 0.6736, 0.6814], ["O", 0.3718, 0.1977, 0.9629], ["Ta", 0.1398, 0.2865, 0.8865], ["O", 0.1732, 0.7506, 0.9088], ["Nb", 0.4902, 0.4184, 0.6886], ["O", 0.1379, 0.6979, 0.6579], ["O", 0.2296, 0.5701, 0.7116], ["Nb", 0.6617, 0.9867, 0.9393], ["O", 0.316, 0.6853, 0.6072], ["O", 0.0075, 0.1006, 0.8845], ["O", 0.0213, 0.2975, 0.9184], ["O", 0.4983, 0.8741, 0.9165], ["Nb", 0.3875, 0.563, 0.7367], ["O", 0.4112, 0.0567, 0.6581], ["O", 0.4774, 0.4925, 0.9636], ["O", 0.1936, 0.3303, 0.9657], ["O", 0.0152, 0.3417, 0.8094], ["Nb", 0.3843, 0.205, 0.7387], ["O", 0.1191, 0.8307, 0.8328], ["Nb", 0.8306, 0.0102, 0.6303], ["O", 0.8002, 0.4659, 0.7506], ["O", 0.0528, 0.2724, 0.7091], ["O", 0.1257, 0.9297, 0.6628], ["O", 0.7393, 0.3039, 0.8014], ["Nb", 0.4654, 0.3875, 0.8829], ["O", 0.1821, 0.5075, 0.6528], ["O", 0.8391, 0.8486, 0.654], ["O", 0.4137, 0.2123, 0.6967], ["Nb", 0.2796, 0.0008, 0.6891], ["O", 0.1196, 0.791, 0.6091], ["O", 0.0853, 0.3845, 0.8642], ["O", 0.9018, 0.766, 0.7389], ["O", 0.325, 0.4273, 0.9092], ["O", 0.3512, 0.1742, 0.6094], ["Nb", 0.5372, 0.2018, 0.9398], ["O", 0.1655, 0.0187, 0.716], ["O", 0.3717, 0.3649, 0.7246], ["O", 0.6952, 0.8663, 0.608], ["Nb", 0.9756, 0.8124, 0.6387], ["O", 0.5729, 0.3531, 0.6551], ["Nb", 0.0717, 0.9403, 0.7525], ["O", 0.8741, 0.2587, 0.7538], ["O", 0.1851, 0.1744, 0.9214], ["O", 0.7066, 0.9735, 0.659], ["O", 0.0109, 0.8671, 0.9175], ["O", 0.2196, 0.6287, 0.8346], ["Ta", 0.9885, 0.6936, 0.9329], ["O", 0.8266, 0.6827, 0.8413], ["O", 0.6018, 0.347, 0.8707], ["O", 0.2918, 0.2933, 0.8645], ["Nb", 0.271, 0.8151, 0.8303], ["O", 0.5279, 0.0594, 0.608], ["O", 0.8554, 0.6582, 0.9601], ["Nb", 0.9235, 0.7102, 0.8081], ["O", 0.7674, 0.6274, 0.7857], ["O", 0.1288, 0.7727, 0.961], ["Nb", 0.3498, 0.8873, 0.9004], ["O", 0.8699, 0.6313, 0.6518], ["O", 0.5444, 0.5196, 0.6081], ["Nb", 0.3353, 0.3467, 0.9437], ["O", 0.3792, 0.906, 0.8624], ["O", 0.6098, 0.5945, 0.6609], ["O", 0.4957, 0.3331, 0.9203], ["O", 0.4075, 0.0408, 0.7285], ["O", 0.81, 0.153, 0.9629], ["O", 0.5461, 0.2939, 0.7581], ["Nb", 0.0434, 0.2634, 0.744], ["O", 0.9331, 0.5007, 0.9231], ["O", 0.5152, 0.0361, 0.9619], ["O", 0.7011, 0.8232, 0.7071]]}, "structure_after_r2scan": {"lattice_angstrom": [[9.567, 5.524, 0.0], [-9.567, 5.524, 0.0], [0.0, 0.0, 49.117]], "sites_fractional": [["Ga", 0.9961, 0.4955, 0.5692], ["Ga", 0.1609, 0.8296, 0.5714], ["Ga", 0.9969, 0.9952, 0.5729], ["Ga", 0.168, 0.3332, 0.5709], ["Ga", 0.3342, 0.6688, 0.5704], ["Ga", 0.333, 0.1669, 0.5713], ["Ga", 0.5035, 0.5025, 0.5712], ["Ga", 0.6696, 0.8358, 0.5715], ["Ga", 0.5042, 0.0053, 0.5717], ["Ga", 0.6681, 0.3359, 0.5715], ["Ga", 0.8318, 0.6689, 0.5695], ["Ga", 0.8349, 0.1662, 0.5708], ["N", 0.1648, 0.6658, 0.5576], ["N", 0.3311, 0.9972, 0.5593], ["N", 0.1647, 0.1634, 0.5591], ["N", 0.3358, 0.5019, 0.5586], ["N", 0.5016, 0.8371, 0.5589], ["N", 0.4995, 0.3331, 0.5581], ["N", 0.6655, 0.6693, 0.5572], ["N", 0.8364, 0.0007, 0.5576], ["N", 0.6705, 0.1712, 0.558], ["N", 0.8322, 0.5007, 0.5576], ["N", 0.0, 0.8341, 0.5576], ["N", 0.002, 0.3322, 0.5577], ["Ga", 0.1665, 0.667, 0.5182], ["Ga", 0.333, 0.9994, 0.519], ["Ga", 0.1658, 0.1654, 0.519], ["Ga", 0.334, 0.5003, 0.5187], ["Ga", 0.5009, 0.8344, 0.5189], ["Ga", 0.5002, 0.3335, 0.5186], ["Ga", 0.6663, 0.6674, 0.5182], ["Ga", 0.8342, 1.0, 0.5186], ["Ga", 0.6676, 0.1677, 0.5185], ["Ga", 0.8327, 0.4998, 0.5182], ["Ga", 0.0002, 0.8341, 0.5183], ["Ga", 0.0001, 0.3326, 0.5182], ["N", 0.0, 0.5, 0.5053], ["N", 0.1667, 0.8333, 0.5053], ["N", 0.0, 0.0, 0.5053], ["N", 0.1667, 0.3333, 0.5053], ["N", 0.3333, 0.6667, 0.5053], ["N", 0.3333, 0.1667, 0.5053], ["N", 0.5, 0.5, 0.5053], ["N", 0.6667, 0.8333, 0.5053], ["N", 0.5, 0.0, 0.5053], ["N", 0.6667, 0.3333, 0.5053], ["N", 0.8333, 0.6667, 0.5053], ["N", 0.8333, 0.1667, 0.5053], ["Ga", 0.0, 0.5, 0.4655], ["Ga", 0.1667, 0.8333, 0.4655], ["Ga", 0.0, 0.0, 0.4655], ["Ga", 0.1667, 0.3333, 0.4655], ["Ga", 0.3333, 0.6667, 0.4655], ["Ga", 0.3333, 0.1667, 0.4655], ["Ga", 0.5, 0.5, 0.4655], ["Ga", 0.6667, 0.8333, 0.4655], ["Ga", 0.5, 0.0, 0.4655], ["Ga", 0.6667, 0.3333, 0.4655], ["Ga", 0.8333, 0.6667, 0.4655], ["Ga", 0.8333, 0.1667, 0.4655], ["N", 0.1667, 0.6667, 0.4525], ["N", 0.3333, 1.0, 0.4525], ["N", 0.1667, 0.1667, 0.4525], ["N", 0.3333, 0.5, 0.4525], ["N", 0.5, 0.8333, 0.4525], ["N", 0.5, 0.3333, 0.4525], ["N", 0.6667, 0.6667, 0.4525], ["N", 0.8333, 1.0, 0.4525], ["N", 0.6667, 0.1667, 0.4525], ["N", 0.8333, 0.5, 0.4525], ["N", 0.0, 0.8333, 0.4525], ["N", 1.0, 0.3333, 0.4525], ["Ga", 0.1667, 0.6667, 0.4126], ["Ga", 0.3333, 1.0, 0.4126], ["Ga", 0.1667, 0.1667, 0.4126], ["Ga", 0.3333, 0.5, 0.4126], ["Ga", 0.5, 0.8333, 0.4126], ["Ga", 0.5, 0.3333, 0.4126], ["Ga", 0.6667, 0.6667, 0.4126], ["Ga", 0.8333, 1.0, 0.4126], ["Ga", 0.6667, 0.1667, 0.4126], ["Ga", 0.8333, 0.5, 0.4126], ["Ga", 0.0, 0.8333, 0.4126], ["Ga", 1.0, 0.3333, 0.4126], ["N", 0.0, 0.5, 0.3996], ["N", 0.1667, 0.8333, 0.3996], ["N", 0.0, 0.0, 0.3996], ["N", 0.1667, 0.3333, 0.3996], ["N", 0.3333, 0.6667, 0.3996], ["N", 0.3333, 0.1667, 0.3996], ["N", 0.5, 0.5, 0.3996], ["N", 0.6667, 0.8333, 0.3996], ["N", 0.5, 0.0, 0.3996], ["N", 0.6667, 0.3333, 0.3996], ["N", 0.8333, 0.6667, 0.3996], ["N", 0.8333, 0.1667, 0.3996], ["Ga", 0.0, 0.5, 0.3597], ["Ga", 0.1667, 0.8333, 0.3597], ["Ga", 0.0, 0.0, 0.3597], ["Ga", 0.1667, 0.3333, 0.3597], ["Ga", 0.3333, 0.6667, 0.3597], ["Ga", 0.3333, 0.1667, 0.3597], ["Ga", 0.5, 0.5, 0.3597], ["Ga", 0.6667, 0.8333, 0.3597], ["Ga", 0.5, 0.0, 0.3597], ["Ga", 0.6667, 0.3333, 0.3597], ["Ga", 0.8333, 0.6667, 0.3597], ["Ga", 0.8333, 0.1667, 0.3597], ["N", 0.1667, 0.6667, 0.3467], ["N", 0.3333, 1.0, 0.3467], ["N", 0.1667, 0.1667, 0.3467], ["N", 0.3333, 0.5, 0.3467], ["N", 0.5, 0.8333, 0.3467], ["N", 0.5, 0.3333, 0.3467], ["N", 0.6667, 0.6667, 0.3467], ["N", 0.8333, 1.0, 0.3467], ["N", 0.6667, 0.1667, 0.3467], ["N", 0.8333, 0.5, 0.3467], ["N", 0.0, 0.8333, 0.3467], ["N", 1.0, 0.3333, 0.3467], ["H", 0.3333, 1.0, 0.3259], ["H", 0.1667, 0.1667, 0.3259], ["H", 0.3333, 0.5, 0.3259], ["H", 0.5, 0.8333, 0.3259], ["H", 0.6667, 0.6667, 0.3259], ["H", 0.6667, 0.1667, 0.3259], ["H", 0.8333, 0.5, 0.3259], ["H", 0.0, 0.8333, 0.3259], ["H", 1.0, 0.3333, 0.3259], ["Ga", 0.9985, 0.4928, 0.0016], ["Ga", 0.16, 0.8271, 0.997], ["Ga", 0.9995, 0.0025, 0.9986], ["Ga", 0.165, 0.3315, 0.0018], ["Ga", 0.3326, 0.6666, 0.0069], ["Ga", 0.3355, 0.1681, 0.9999], ["Ga", 0.5018, 0.5011, 0.0004], ["Ga", 0.6667, 0.8349, 0.0007], ["Ga", 0.4999, 0.0048, 0.9993], ["Ga", 0.6686, 0.3353, 0.001], ["Ga", 0.8364, 0.6675, 0.997], ["Ga", 0.8318, 0.1651, 0.0005], ["N", 0.1641, 0.6643, 0.0132], ["N", 0.328, 0.9953, 0.0114], ["N", 0.1682, 0.1649, 0.0131], ["N", 0.3345, 0.501, 0.0141], ["N", 0.4983, 0.8364, 0.0133], ["N", 0.5016, 0.335, 0.0137], ["N", 0.6699, 0.6685, 0.0118], ["N", 0.833, 0.9995, 0.0133], ["N", 0.666, 0.1671, 0.0138], ["N", 0.8357, 0.5028, 0.0128], ["N", 0.9992, 0.8346, 0.0117], ["N", 0.9987, 0.3266, 0.0149], ["Ga", 0.1647, 0.667, 0.0534], ["Ga", 0.332, 0.999, 0.0519], ["Ga", 0.1666, 0.1654, 0.0526], ["Ga", 0.3336, 0.4986, 0.0539], ["Ga", 0.5015, 0.8358, 0.0535], ["Ga", 0.5001, 0.3331, 0.053], ["Ga", 0.6682, 0.667, 0.0522], ["Ga", 0.8344, 0.0007, 0.0527], ["Ga", 0.6669, 0.167, 0.053], ["Ga", 0.8331, 0.5009, 0.0526], ["Ga", 0.9996, 0.8336, 0.0517], ["Ga", 0.9994, 0.3317, 0.0537], ["N", 0.0, 0.5, 0.0659], ["N", 0.1667, 0.8333, 0.0659], ["N", 0.0, 0.0, 0.0659], ["N", 0.1667, 0.3333, 0.0659], ["N", 0.3333, 0.6667, 0.0659], ["N", 0.3333, 0.1667, 0.0659], ["N", 0.5, 0.5, 0.0659], ["N", 0.6667, 0.8333, 0.0659], ["N", 0.5, 0.0, 0.0659], ["N", 0.6667, 0.3333, 0.0659], ["N", 0.8333, 0.6667, 0.0659], ["N", 0.8333, 0.1667, 0.0659], ["Ga", 0.0, 0.5, 0.1058], ["Ga", 0.1667, 0.8333, 0.1058], ["Ga", 0.0, 0.0, 0.1058], ["Ga", 0.1667, 0.3333, 0.1058], ["Ga", 0.3333, 0.6667, 0.1058], ["Ga", 0.3333, 0.1667, 0.1058], ["Ga", 0.5, 0.5, 0.1058], ["Ga", 0.6667, 0.8333, 0.1058], ["Ga", 0.5, 0.0, 0.1058], ["Ga", 0.6667, 0.3333, 0.1058], ["Ga", 0.8333, 0.6667, 0.1058], ["Ga", 0.8333, 0.1667, 0.1058], ["N", 0.1667, 0.6667, 0.1188], ["N", 0.3333, 1.0, 0.1188], ["N", 0.1667, 0.1667, 0.1188], ["N", 0.3333, 0.5, 0.1188], ["N", 0.5, 0.8333, 0.1188], ["N", 0.5, 0.3333, 0.1188], ["N", 0.6667, 0.6667, 0.1188], ["N", 0.8333, 1.0, 0.1188], ["N", 0.6667, 0.1667, 0.1188], ["N", 0.8333, 0.5, 0.1188], ["N", 0.0, 0.8333, 0.1188], ["N", 1.0, 0.3333, 0.1188], ["Ga", 0.1667, 0.6667, 0.1586], ["Ga", 0.3333, 1.0, 0.1586], ["Ga", 0.1667, 0.1667, 0.1586], ["Ga", 0.3333, 0.5, 0.1586], ["Ga", 0.5, 0.8333, 0.1586], ["Ga", 0.5, 0.3333, 0.1586], ["Ga", 0.6667, 0.6667, 0.1586], ["Ga", 0.8333, 1.0, 0.1586], ["Ga", 0.6667, 0.1667, 0.1586], ["Ga", 0.8333, 0.5, 0.1586], ["Ga", 0.0, 0.8333, 0.1586], ["Ga", 1.0, 0.3333, 0.1586], ["N", 0.0, 0.5, 0.1717], ["N", 0.1667, 0.8333, 0.1717], ["N", 0.0, 0.0, 0.1717], ["N", 0.1667, 0.3333, 0.1717], ["N", 0.3333, 0.6667, 0.1717], ["N", 0.3333, 0.1667, 0.1717], ["N", 0.5, 0.5, 0.1717], ["N", 0.6667, 0.8333, 0.1717], ["N", 0.5, 0.0, 0.1717], ["N", 0.6667, 0.3333, 0.1717], ["N", 0.8333, 0.6667, 0.1717], ["N", 0.8333, 0.1667, 0.1717], ["Ga", 0.0, 0.5, 0.2115], ["Ga", 0.1667, 0.8333, 0.2115], ["Ga", 0.0, 0.0, 0.2115], ["Ga", 0.1667, 0.3333, 0.2115], ["Ga", 0.3333, 0.6667, 0.2115], ["Ga", 0.3333, 0.1667, 0.2115], ["Ga", 0.5, 0.5, 0.2115], ["Ga", 0.6667, 0.8333, 0.2115], ["Ga", 0.5, 0.0, 0.2115], ["Ga", 0.6667, 0.3333, 0.2115], ["Ga", 0.8333, 0.6667, 0.2115], ["Ga", 0.8333, 0.1667, 0.2115], ["N", 0.1667, 0.6667, 0.2245], ["N", 0.3333, 1.0, 0.2245], ["N", 0.1667, 0.1667, 0.2245], ["N", 0.3333, 0.5, 0.2245], ["N", 0.5, 0.8333, 0.2245], ["N", 0.5, 0.3333, 0.2245], ["N", 0.6667, 0.6667, 0.2245], ["N", 0.8333, 1.0, 0.2245], ["N", 0.6667, 0.1667, 0.2245], ["N", 0.8333, 0.5, 0.2245], ["N", 0.0, 0.8333, 0.2245], ["N", 1.0, 0.3333, 0.2245], ["H", 0.3333, 1.0, 0.2453], ["H", 0.1667, 0.1667, 0.2453], ["H", 0.3333, 0.5, 0.2453], ["H", 0.5, 0.8333, 0.2453], ["H", 0.6667, 0.6667, 0.2453], ["H", 0.6667, 0.1667, 0.2453], ["H", 0.8333, 0.5, 0.2453], ["H", 0.0, 0.8333, 0.2453], ["H", 1.0, 0.3333, 0.2453], ["O", 0.3878, 0.0539, 0.9137], ["Ta", 0.389, 0.9024, 0.7568], ["Nb", 0.1439, 0.636, 0.6239], ["O", 0.8868, 0.4718, 0.8559], ["Nb", 0.1629, 0.3236, 0.6447], ["O", 0.2867, 0.8331, 0.6978], ["O", 0.806, 0.9934, 0.9199], ["O", 0.1884, 0.3368, 0.6078], ["O", 0.5528, 0.5851, 0.7505], ["O", 0.9878, 0.5736, 0.8035], ["O", 0.6412, 0.8607, 0.9649], ["O", 0.9785, 0.9618, 0.6106], ["O", 0.2261, 0.4202, 0.7568], ["O", 0.8556, 0.6436, 0.8983], ["O", 0.4506, 0.571, 0.6982], ["O", 0.4492, 0.7574, 0.6673], ["O", 0.9952, 0.4873, 0.607], ["O", 0.6436, 0.4872, 0.7095], ["Nb", 0.0249, 0.4579, 0.8296], ["O", 0.2536, 0.1082, 0.7639], ["O", 0.9986, 0.4362, 0.9671], ["O", 0.0026, 0.1579, 0.6508], ["O", 0.3151, 0.3365, 0.6618], ["Nb", 0.896, 0.3323, 0.9375], ["Nb", 0.4916, 0.1767, 0.6291], ["O", 0.9998, 0.8638, 0.7879], ["O", 0.5886, 0.5775, 0.876], ["Nb", 0.6366, 0.7797, 0.6739], ["Nb", 0.7778, 0.5447, 0.8676], ["O", 0.6633, 0.3525, 0.6095], ["O", 0.195, 0.8509, 0.7552], ["Nb", 0.7368, 0.5774, 0.7445], ["O", 0.8224, 0.6682, 0.6065], ["O", 0.5717, 0.0611, 0.7649], ["O", 0.6882, 0.188, 0.9225], ["O", 0.0119, 0.0693, 0.7523], ["Nb", 0.7144, 0.2604, 0.7669], ["O", 0.3654, 0.8784, 0.7968], ["Nb", 0.003, 0.03, 0.9234], ["O", 0.8457, 0.1538, 0.6076], ["Nb", 0.6776, 0.5216, 0.6308], ["O", 0.9928, 0.0206, 0.9617], ["O", 0.4087, 0.7486, 0.7474], ["O", 0.6692, 0.3296, 0.9636], ["Nb", 0.2706, 0.6641, 0.6817], ["O", 0.3719, 0.1981, 0.9627], ["Ta", 0.142, 0.2951, 0.8863], ["O", 0.1724, 0.7468, 0.9099], ["Nb", 0.4828, 0.4131, 0.6876], ["O", 0.1387, 0.6935, 0.6591], ["O", 0.2255, 0.5655, 0.7128], ["Nb", 0.662, 0.9887, 0.939], ["O", 0.3111, 0.6799, 0.6075], ["O", 0.012, 0.1072, 0.8847], ["O", 0.0211, 0.3048, 0.9182], ["O", 0.499, 0.8729, 0.9168], ["Nb", 0.3837, 0.5555, 0.7366], ["O", 0.4059, 0.05, 0.6573], ["O", 0.4816, 0.4947, 0.9636], ["O", 0.1966, 0.3358, 0.9654], ["O", 0.0151, 0.3297, 0.8088], ["Nb", 0.3872, 0.2039, 0.7384], ["O", 0.1164, 0.8124, 0.8313], ["Nb", 0.8262, 0.0091, 0.6303], ["O", 0.804, 0.4574, 0.7486], ["O", 0.0556, 0.2663, 0.7109], ["O", 0.1241, 0.9243, 0.6619], ["O", 0.7397, 0.2989, 0.801], ["Nb", 0.4713, 0.3995, 0.8829], ["O", 0.1779, 0.5005, 0.6531], ["O", 0.8331, 0.845, 0.6537], ["O", 0.402, 0.2033, 0.6961], ["Nb", 0.2792, 0.9932, 0.6885], ["O", 0.1183, 0.7888, 0.6091], ["O", 0.0838, 0.3852, 0.8633], ["O", 0.8956, 0.7526, 0.7382], ["O", 0.327, 0.4356, 0.9097], ["O", 0.3509, 0.1744, 0.6092], ["Nb", 0.5324, 0.2, 0.9395], ["O", 0.1472, 0.9927, 0.7145], ["O", 0.3668, 0.3596, 0.7235], ["O", 0.692, 0.8637, 0.608], ["Nb", 0.9715, 0.8123, 0.6383], ["O", 0.569, 0.3486, 0.655], ["Nb", 0.0678, 0.9299, 0.7504], ["O", 0.8764, 0.2527, 0.7546], ["O", 0.1885, 0.1807, 0.9219], ["O", 0.7025, 0.9719, 0.6589], ["O", 0.0189, 0.8759, 0.9183], ["O", 0.2185, 0.6177, 0.8313], ["Ta", 0.9864, 0.6957, 0.9326], ["O", 0.8199, 0.6768, 0.8397], ["O", 0.6059, 0.3575, 0.8702], ["O", 0.2964, 0.3063, 0.8648], ["Nb", 0.2724, 0.8055, 0.8293], ["O", 0.5277, 0.0607, 0.6076], ["O", 0.853, 0.6642, 0.9597], ["Nb", 0.9167, 0.6959, 0.8063], ["O", 0.7603, 0.6102, 0.7846], ["O", 0.1262, 0.7721, 0.9614], ["Nb", 0.3481, 0.8824, 0.9008], ["O", 0.8704, 0.6295, 0.6511], ["O", 0.5417, 0.5159, 0.6079], ["Nb", 0.338, 0.3521, 0.9433], ["O", 0.3715, 0.8906, 0.863], ["O", 0.6074, 0.5892, 0.6606], ["O", 0.496, 0.3344, 0.9199], ["O", 0.4039, 0.039, 0.7277], ["O", 0.81, 0.1562, 0.9631], ["O", 0.5497, 0.2978, 0.7574], ["Nb", 0.0449, 0.2553, 0.7456], ["O", 0.9184, 0.498, 0.9238], ["O", 0.5127, 0.0351, 0.9619], ["O", 0.6918, 0.8174, 0.7067]]}, "definitions": "The barrier for holes is the channel's valence edge less the insulator's, and that for electrons is the insulator's conduction edge less the channel's. By our own rule, the glass's valence edge passes over one filled level for every 20 anions, which in oxides usually puts it 0.2 to 0.7 eV under the highest, and with nitrogen can put it further. Its conduction edge passes over up to as many empty levels that are spread over fewer than ten atoms.", "run_times": ["r²SCAN and HSE06 on the channel's crystal (4 atoms): 11 s on 16 vCPUs (Intel Xeon).", "melt, quench and vibrations of the glass with PET-MAD, 6 runs (98 atoms): 1,240 to 1,916 s each on 4 vCPUs (AMD EPYC, Intel Xeon).", "r²SCAN relaxation of the glass in the DFT code, 6 runs (98 atoms): 309 to 720 s each on 16 vCPUs (AMD EPYC, Intel Xeon).", "levels of the glass in the DFT code, once with HSE06 and twice with dielectric-dependent PBE0, 6 runs (98 atoms): 319 to 548 s each on 16 vCPUs (AMD EPYC, Intel Xeon).", "melt and quench of the insulator on the channel with PET-MAD, 10 runs (282 atoms): 625 to 2,022 s each on 16 vCPUs (AMD EPYC, Intel Xeon).", "r²SCAN relaxation of the stack in the DFT code, 10 runs (372 atoms): 559 to 1,070 s each on 16 vCPUs (AMD EPYC, Intel Xeon)."]}